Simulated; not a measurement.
{"formula": "Tl3Mg2NiF9", "space_group": "P-3m1", "property": "altermagnetism and spin splitting", "method": {"name": "r²SCAN+U (U = 2.4 eV on Ni)", "program": "dft", "known_error": "Its classing of a given order agreed with a second analysis for all 137 antiferromagnets in our tests, so it is as sure as the calculated order and structure."}, "notes": ["These values belong to the calculated collinear order, which may well not be the real one, and another order would have others.", "The values leave out spin–orbit coupling.", "The remaining notes are on the crystal's structure and ground state.", "In our tests on five chlorides and bromides, the gap in r²SCAN with a U was up to 1.5 eV too narrow. We have tested no fluoride, whose gap may be several eV too narrow.", "r²SCAN+U can choose the wrong magnetic order, or give one to a crystal that really has none."], "caution": "The crystal's structure or ground state is in some doubt; see the notes after the results.", "structure": {"cell": {"a": 5.774, "c": 7.074}, "sites": [["Tl", "1a", 0, 0, 0], ["Tl", "2d", "1/3", "2/3", 0.3369], ["Mg", "2d", "1/3", "2/3", 0.8362], ["Ni", "1b", 0, 0, 0.5], ["F", "3e", 0.5, 0, 0], ["F", "6i", 0.1674, 0.8326, 0.6679]], "relaxed_in": "r²SCAN+U (U = 2.4 eV on Ni)", "starting_structure": "a calculated one from the Alexandria database"}, "values": {"is_altermagnet": false, "largest_spin_moment_within_a_sphere_μB": 1.77}, "ground_state": {"method": "r²SCAN+U", "program": "dft", "energy_above_hull_meV_per_atom": 2, "magnetic_order": "antiferromagnetic", "kind_of_order_is_decided_in_this_method": false}, "notes_on_the_results": {"notes": ["In the calculated order, spins are opposed in 2/3 of the Ni–Ni pairs at 5.77 Å and in all at 7.07 Å. The real crystal's pattern can be another.", "It isn't an altermagnet, since a translation takes one spin's atoms to the other's, which makes the two spins' bands the same at every k-point. None of the orders that were searched is one.", "The remaining notes are on the crystal's structure and ground state.", "The magnetic order is undecided, since the lowest states are too close to rank with confidence.", "The gap depends on the order: in r²SCAN+U and on the same k-points, another state, with a net moment of 2.0 μB per formula unit, has a gap that is 0.12 eV narrower."]}}